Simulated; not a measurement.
{"material": "amorphous SiO₂/largely crystalline HfO₂ with an oxide layer of 50% Sm and 50% V", "family": "dipole layers between amorphous silica and largely crystalline hafnia", "design": {"dopant": "Sm", "codopant": "V", "share": 50}, "added_cations_1e14_per_cm2": {"Sm": 3.63, "V": 3.63}, "method": "Learned potentials made this structure. NEP89 quenched the two films, and PET-MAD relaxed them, and then, with every mass set to 25 u, melted the middle of the stack at 5000 K, held it at 3200 K for 4.5 ps, cooled it to 1400 K in 9 ps and then to 100 K, and relaxed it. r²SCAN in our DFT code at 500 eV (PAW, Γ point, dipole correction) then relaxed it for up to 12 steps, towards 0.12 eV/Å. Atoms tagged 0 stayed where the potentials put them, and those tagged 2 moved as one body. The undoped stacks' and crystalline oxides' values were calculated beforehand in our DFT code, with the same PAW files. A threshold shift is the vacuum step of a blank, which is the same stack with a layer of HfO₂, less this stack's. The learned potential is poor for open 4f shells, so it melted Y in place of Sm, and only the DFT relaxation tells the two apart. There Sm is trivalent, with its 4f electrons held in the core, so their levels are left out of the gap.", "check_against_measurements": "This method missed its check: for six elements, differences between mean shifts were 0.32 V off, where 0.25 was allowed and predicting no change gives 0.44. That supports a large change's direction, and not its size. The other quantities are unchecked. No measured shift was compared for Sm. No measured shift was compared for V.", "limits": "There is no silicon channel, gate metal or fixed charge, and the layer was put at the interface by hand. The potentials have no explicit long-range electrostatics. PET-MAD's energies favour large dipoles more than r²SCAN's do, so it probably exaggerates differences between layers. The slab's free faces can set its gap. The melt's height is fixed by an assumed volume for each oxide, which the added thickness mostly repeats.", "note": "This is one small glass. Its step scatters from glass to glass by 0.6 to 1.2 V, depending on the layer, so only the mean of many is a prediction. A state's shares are as our DFT code divides it among the atoms, and another division would give other shares.", "caution": "Some of these results are doubtful; see the notes after them.", "zero_of_the_shifts": "The blank only adds HfO₂ to HfO₂, which should shift nothing, yet its vacuum step lies 0.26 ± 0.05 V from that of the stack with no layer, for an unknown cause. So the zero of these shifts is unsure by about that much, and those from the blank were mostly more negative than the measured ones. This layer's mean shift is negative from the blank and positive from the stack with no layer, so the calculation doesn't show which way it moves a threshold.", "threshold_shift_of_all_cells_V": {"mean": -0.241, "standard_error": 0.066, "cells": 127, "mean_from_the_stack_with_no_layer": 0.026}, "r2SCAN": {"vacuum_step_hafnia_less_silica_eV": -1.985, "slab_gap_eV": 1.972, "highest_filled_state_shares": {"O": 0.95, "Si": 0.02, "Hf": 0.01, "V": 0.0, "Sm": 0.02}, "lowest_empty_state_shares": {"O": 0.25, "Si": 0.0, "Hf": 0.04, "V": 0.71, "Sm": 0.0}, "threshold_shift_V": 1.189, "largest_force_left_eV_per_angstrom": 0.104, "dopants": {"Sm": {"effective_coordination_number": 5.85, "oxygen_bond_angstrom": 2.357, "share_of_its_oxygens_on_Si": 0.19, "share_of_its_oxygens_on_Hf": 0.57}, "V": {"effective_coordination_number": 4.09, "oxygen_bond_angstrom": 1.737, "share_of_its_oxygens_on_Si": 0.06, "share_of_its_oxygens_on_Hf": 0.56}}, "Si_O_Si_bridges": 45, "oxygens_on_one_Si": 6, "O_O_bonds": 0}, "structure_from_the_learned_potentials": {"cell_angstrom": [10.5, 10.5, 30.0], "elements": "O Si O O Si O O O Si O O O Si Si O O Si O O Si Si Si O O O O O O O Si Si O O Si O Si Si O Si O O O O O O O Si O O Si O Si O Si O Si O O O Si O O O Si O O Si Si O O O O O O Hf O O Hf O Hf O Hf O O Hf O O O O O O Hf O O Hf Hf O O Hf O Hf O O O O O O Hf Hf Hf O Hf O Hf Hf O Hf O O O O Hf O O O Hf Hf O O Hf O O O Hf O O Hf O O O Hf O O O V O O O O O O O O O V O Sm O O V O O Sm O Sm V Sm O", "tags": "111010011110011110000000011011011100110100001000111110100110100100001011222122221211212122112121111122112111112221121122112212211222121112221221111111111111111111111111", "positions_angstrom": [[0.602, 8.74, 12.711], [9.754, 9.498, 12.252], [5.966, 6.161, 9.347], [5.727, 4.44, 7.533], [2.864, 8.3, 11.071], [9.86, 3.636, 6.133], [4.069, 10.345, 7.872], [7.663, 7.677, 10.632], [0.379, 2.03, 13.036], [6.838, 3.743, 9.809], [6.972, 4.914, 17.431], [3.89, 1.062, 5.529], [5.192, 7.603, 6.317], [7.146, 2.148, 9.862], [0.858, 5.142, 10.471], [3.228, 5.728, 9.324], [1.657, 6.167, 9.494], [2.062, 2.992, 5.882], [9.553, 6.292, 6.291], [6.739, 4.906, 8.69], [4.602, 10.347, 6.326], [10.162, 10.208, 6.759], [0.714, 2.523, 8.069], [4.682, 3.587, 5.445], [3.867, 2.398, 7.788], [5.576, 5.126, 15.074], [1.886, 1.58, 12.52], [0.279, 1.008, 5.962], [8.752, 2.013, 9.391], [8.501, 8.636, 9.62], [3.622, 2.554, 6.168], [1.656, 7.627, 10.206], [4.947, 1.993, 13.641], [6.709, 6.215, 14.568], [6.201, 0.14, 6.494], [4.479, 6.776, 9.161], [1.497, 7.541, 13.412], [0.748, 1.323, 10.363], [4.22, 1.172, 8.814], [3.387, 1.471, 10.15], [7.399, 4.626, 5.557], [4.439, 8.884, 5.619], [8.222, 4.952, 8.004], [5.248, 6.187, 5.522], [5.856, 1.386, 9.15], [1.017, 6.368, 7.998], [5.783, 4.693, 5.94], [9.318, 7.638, 8.627], [0.964, 6.017, 13.045], [0.132, 5.116, 11.958], [2.538, 9.873, 11.124], [2.162, 0.924, 11.057], [9.852, 0.597, 12.768], [8.778, 4.847, 6.457], [7.042, 1.628, 11.394], [7.301, 9.563, 6.997], [8.658, 9.953, 6.218], [0.015, 3.506, 12.338], [2.906, 7.701, 12.572], [10.303, 7.266, 7.382], [6.924, 6.382, 12.943], [10.142, 0.188, 8.313], [4.367, 7.405, 7.687], [8.101, 7.09, 12.099], [7.586, 9.566, 8.599], [0.325, 8.695, 6.729], [10.347, 1.604, 9.08], [0.586, 2.57, 6.454], [9.219, 5.918, 11.827], [6.732, 8.081, 6.594], [9.444, 9.519, 10.637], [4.248, 7.95, 10.278], [8.779, 9.518, 22.541], [5.28, 6.795, 22.74], [1.78, 8.269, 24.126], [7.07, 10.348, 20.874], [3.522, 1.873, 24.549], [0.026, 0.433, 23.019], [5.273, 4.266, 22.543], [0.026, 5.682, 23.026], [3.764, 8.12, 17.377], [5.282, 8.268, 24.13], [5.658, 7.898, 19.354], [2.103, 10.483, 18.637], [7.028, 0.431, 23.027], [3.532, 8.306, 20.595], [7.025, 1.871, 24.555], [7.228, 2.896, 20.013], [0.03, 9.564, 24.493], [1.778, 6.794, 22.738], [0.016, 5.448, 20.956], [8.815, 4.014, 20.456], [1.776, 1.545, 22.734], [8.158, 5.646, 15.157], [8.774, 3.018, 24.131], [1.774, 9.417, 20.374], [3.531, 0.29, 20.852], [8.798, 10.331, 18.673], [7.083, 6.482, 18.864], [5.1, 5.496, 18.758], [1.774, 3.017, 24.127], [7.033, 9.564, 24.503], [3.198, 5.321, 17.053], [7.493, 7.958, 17.414], [3.529, 7.125, 24.549], [5.173, 0.247, 18.762], [3.518, 5.424, 20.779], [5.165, 4.112, 20.316], [8.815, 4.545, 16.643], [3.688, 7.024, 19.041], [0.026, 1.87, 24.551], [3.527, 5.682, 23.025], [8.778, 6.795, 22.739], [3.488, 1.437, 19.09], [1.658, 3.955, 20.47], [8.776, 1.548, 22.737], [10.417, 6.829, 19.358], [8.468, 7.6, 19.875], [3.532, 9.567, 24.501], [0.031, 7.122, 24.554], [3.424, 2.862, 20.588], [8.976, 9.48, 20.522], [5.285, 9.515, 22.545], [5.278, 1.544, 22.741], [6.953, 5.396, 20.746], [8.78, 8.268, 24.127], [7.027, 5.68, 23.028], [10.46, 2.951, 20.323], [3.454, 3.046, 15.919], [3.527, 0.431, 23.024], [7.017, 4.313, 24.504], [1.784, 9.516, 22.54], [1.732, 7.772, 18.914], [5.274, 3.019, 24.129], [0.149, 8.224, 20.764], [0.089, 0.173, 20.92], [5.234, 9.544, 20.421], [8.768, 4.267, 22.546], [7.031, 7.121, 24.555], [1.774, 4.266, 22.544], [5.076, 4.353, 16.804], [0.019, 4.313, 24.5], [3.522, 4.316, 24.501], [4.972, 2.917, 18.567], [1.84, 4.336, 17.412], [9.924, 9.895, 16.125], [9.041, 5.255, 18.717], [2.081, 2.892, 18.359], [7.095, 0.293, 13.835], [5.898, 2.414, 16.224], [8.625, 8.466, 12.871], [7.705, 2.749, 13.862], [8.545, 2.617, 16.847], [10.056, 7.98, 17.669], [8.753, 9.286, 17.261], [1.39, 5.251, 18.865], [6.982, 1.62, 18.189], [0.182, 2.139, 14.605], [4.149, 0.294, 15.861], [6.671, 1.71, 13.112], [7.409, 10.396, 16.602], [6.191, 7.64, 15.084], [8.835, 1.142, 15.126], [0.436, 4.554, 16.513], [1.576, 8.823, 16.847], [4.516, 1.852, 15.34], [5.582, 9.004, 16.481], [1.647, 7.827, 14.975]]}, "structure_after_r2SCAN": {"cell_angstrom": [10.5, 10.5, 30.0], "elements": "O Si O O Si O O O Si O O O Si Si O O Si O O Si Si Si O O O O O O O Si Si O O Si O Si Si O Si O O O O O O O Si O O Si O Si O Si O Si O O O Si O O O Si O O Si Si O O O O O O Hf O O Hf O Hf O Hf O O Hf O O O O O O Hf O O Hf Hf O O Hf O Hf O O O O O O Hf Hf Hf O Hf O Hf Hf O Hf O O O O Hf O O O Hf Hf O O Hf O O O Hf O O Hf O O O Hf O O O V O O O O O O O O O V O Sm O O V O O Sm O Sm V Sm O", "tags": "111010011110011110000000011011011100110100001000111110100110100100001011222122221211212122112121111122112111112221121122112212211222121112221221111111111111111111111111", "positions_angstrom": [[0.612, 8.738, 12.708], [9.772, 9.502, 12.236], [5.965, 6.153, 9.359], [5.727, 4.44, 7.533], [2.875, 8.311, 11.038], [9.86, 3.636, 6.133], [4.069, 10.345, 7.872], [7.654, 7.711, 10.601], [0.4, 2.071, 12.97], [6.838, 3.729, 9.806], [7.167, 5.163, 17.308], [3.89, 1.062, 5.529], [5.192, 7.603, 6.317], [7.13, 2.132, 9.839], [0.893, 5.143, 10.443], [3.239, 5.727, 9.326], [1.674, 6.176, 9.474], [2.062, 2.992, 5.882], [9.553, 6.292, 6.291], [6.739, 4.906, 8.69], [4.602, 10.347, 6.326], [10.162, 10.208, 6.759], [0.714, 2.523, 8.069], [4.682, 3.587, 5.445], [3.867, 2.398, 7.788], [5.804, 4.914, 14.914], [1.906, 1.59, 12.503], [0.279, 1.008, 5.962], [8.75, 1.995, 9.423], [8.516, 8.653, 9.601], [3.622, 2.554, 6.168], [1.663, 7.638, 10.186], [4.783, 2.129, 13.598], [6.836, 6.09, 14.429], [6.201, 0.14, 6.494], [4.479, 6.776, 9.161], [1.53, 7.536, 13.378], [0.762, 1.318, 10.353], [4.22, 1.172, 8.814], [3.414, 1.481, 10.163], [7.399, 4.626, 5.557], [4.439, 8.884, 5.619], [8.222, 4.952, 8.004], [5.248, 6.187, 5.522], [5.862, 1.383, 9.097], [1.017, 6.368, 7.998], [5.783, 4.693, 5.94], [9.318, 7.638, 8.627], [0.988, 6.015, 13.024], [0.161, 5.138, 11.913], [2.543, 9.88, 11.115], [2.177, 0.93, 11.042], [9.867, 0.615, 12.738], [8.778, 4.847, 6.457], [6.924, 1.551, 11.356], [7.301, 9.563, 6.997], [8.658, 9.953, 6.218], [0.016, 3.526, 12.254], [2.93, 7.702, 12.532], [10.303, 7.266, 7.382], [6.961, 6.332, 12.818], [10.142, 0.188, 8.313], [4.367, 7.405, 7.687], [8.132, 7.106, 12.034], [7.586, 9.566, 8.599], [0.325, 8.695, 6.729], [10.347, 1.604, 9.08], [0.586, 2.57, 6.454], [9.274, 5.97, 11.757], [6.732, 8.081, 6.594], [9.472, 9.517, 10.624], [4.258, 7.966, 10.258], [9.022, 9.879, 22.41], [5.523, 7.156, 22.609], [2.024, 8.63, 23.995], [7.31, 10.71, 20.642], [3.765, 2.235, 24.419], [0.27, 0.794, 22.889], [5.516, 4.627, 22.412], [0.27, 6.043, 22.896], [4.052, 8.306, 17.266], [5.525, 8.63, 24.0], [5.89, 8.135, 19.321], [2.328, 10.845, 18.556], [7.271, 0.792, 22.896], [3.749, 8.644, 20.493], [7.269, 2.232, 24.424], [7.429, 3.262, 20.018], [0.273, 9.926, 24.362], [2.021, 7.156, 22.607], [0.279, 5.797, 20.811], [9.055, 4.37, 20.345], [2.02, 1.906, 22.603], [8.342, 5.63, 14.96], [9.017, 3.379, 24.0], [1.993, 9.759, 20.254], [3.768, 0.63, 20.758], [9.19, 10.537, 18.502], [7.296, 6.777, 18.706], [5.275, 5.735, 18.63], [2.017, 3.378, 23.996], [7.276, 9.926, 24.372], [3.465, 5.469, 16.739], [7.734, 8.106, 17.194], [3.773, 7.486, 24.419], [5.302, 0.476, 18.644], [3.763, 5.795, 20.696], [5.444, 4.413, 20.218], [9.024, 4.739, 16.552], [3.894, 7.294, 18.997], [0.27, 2.231, 24.42], [3.771, 6.043, 22.894], [9.022, 7.157, 22.608], [3.706, 1.755, 19.025], [1.913, 4.314, 20.322], [9.02, 1.909, 22.607], [10.691, 7.132, 19.207], [8.725, 7.909, 19.675], [3.775, 9.928, 24.37], [0.274, 7.484, 24.423], [3.689, 3.224, 20.511], [9.223, 9.771, 20.385], [5.528, 9.877, 22.414], [5.521, 1.905, 22.61], [7.204, 5.76, 20.628], [9.024, 8.63, 23.997], [7.27, 6.042, 22.897], [10.697, 3.316, 20.226], [3.409, 3.119, 16.0], [3.77, 0.792, 22.893], [7.261, 4.674, 24.374], [2.027, 9.877, 22.409], [1.978, 8.141, 18.808], [5.517, 3.38, 23.998], [0.38, 8.537, 20.624], [0.308, 0.497, 20.794], [5.448, 9.822, 20.295], [9.012, 4.629, 22.416], [7.275, 7.482, 24.424], [2.018, 4.627, 22.413], [5.311, 4.46, 16.745], [0.263, 4.674, 24.37], [3.766, 4.677, 24.37], [5.253, 3.16, 18.506], [2.126, 4.548, 17.231], [10.0, 10.014, 15.87], [9.279, 5.54, 18.576], [2.283, 3.214, 18.364], [6.825, 0.324, 13.892], [5.86, 2.355, 16.168], [8.625, 8.479, 12.845], [7.522, 2.786, 13.666], [8.637, 2.855, 16.755], [10.327, 8.176, 17.473], [9.032, 9.418, 17.131], [1.787, 5.622, 18.692], [7.242, 1.713, 18.269], [0.201, 2.265, 14.528], [3.953, 0.348, 15.705], [6.458, 1.713, 13.038], [7.584, 10.552, 16.609], [6.252, 7.458, 15.012], [8.756, 1.305, 15.013], [0.662, 4.752, 16.442], [1.954, 9.149, 16.656], [4.419, 1.935, 15.314], [5.792, 9.19, 16.093], [1.746, 7.836, 14.927]]}, "notes_on_the_results": {"known_limit": "Where our DFT code holds a lanthanide's 4f shell in the core, it uses pslibrary's PAW files with an added f projector. That projector was set by agreement with VASP, so a repeat in VASP isn't wholly independent. "}, "run_times": ["melt and quench of 2 cells with the learned potential PET-MAD, 64 runs (168 atoms): 2,203 to 5,305 s each on 4 vCPUs (AMD EPYC, Intel Xeon).", "r²SCAN relaxation in our DFT code, 128 runs (168 atoms): 153 to 782 s each on 16 vCPUs (AMD EPYC, Intel Xeon).", "HSE06 single point in our DFT code, 4 runs (168 atoms): 536 to 917 s each on 16 vCPUs (AMD EPYC)."]}